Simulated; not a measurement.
{"formula": "Ni2Pd5", "space_group": "I4/mmm", "property": "surface energy and work function", "of": {"face": "(0 0 1)", "terminations": ["Pd, with Pd at 2.00 Å, Pd at 4.00 Å, Pd at 6.02 Å and Ni at 7.75 Å beneath it as cut", "Pd, with Ni at 1.74 Å beneath it as cut"]}, "method": {"name": "r²SCAN on a slab", "program": "dft", "known_error": "In our r²SCAN tests on four faces of Fe and Ni, work functions were 0.25 to 1.0 eV too low, and Fe's mean surface energy matched measurement; other magnets' are untested."}, "notes": ["The slab was started in the crystal's magnetic order, and no other was tried at the face.", "The surface stress is rough: in our test on one face of a metal, it went from 0.8 to 1.9 N/m with the mesh and the thickness.", "The moments are sizes, for each element's outermost atoms, however deep those lie. Each is within a sphere whose radius is about 0.4 of its atom's shortest bond, so a change in that bond at the face changes the value by that alone.", "The cut breaks 53.7 Pd–Pd (2.79 Å) bonds per nm², for the two new faces together.", "The slab's two sides differ, so its energy and stress are their means, and any pair of numbers is in the order of the terminations.", "The slab is bare and stoichiometric. A learned potential (PET-OMat) chose its cut and starting positions, from which r²SCAN relaxed it, with its middle held. A reconstruction may have been missed, and no other thickness was tried.", "The remaining notes are on the crystal's structure and ground state.", "r²SCAN can give a metal moments that are too large, or that the real one lacks, and can choose the wrong order."], "values": {"mean_surface_energy_J_per_m2": 1.67, "work_function_eV": [5.07, 4.9], "mean_tensile_surface_stress_averaged_over_directions_N_per_m": 1.9, "outer_atoms_move_out_from_slab_middle_A": [{"Pd": -0.04}, {"Pd": -0.02}], "moment_within_spheres_of_topmost_atoms_μB": [{"Pd": 0.31, "Ni": 0.92}, {"Pd": 0.18, "Ni": 0.92}], "their_moment_within_spheres_in_the_crystal_μB": [{"Pd": 0.31, "Ni": 0.91}, {"Pd": 0.3, "Ni": 0.91}]}, "structure": {"cell": {"a": 2.728, "c": 25.859}, "sites": [["Ni", "4e", 0, 0, 0.2774], ["Pd", "2a", 0, 0, 0], ["Pd", "4e", 0, 0, 0.1554], ["Pd", "4e", 0, 0, 0.4228]], "relaxed_in": "r²SCAN", "starting_structure": "a calculated one from the Alexandria database", "slab": {"atoms": 7, "thickness_A": 12.9, "surface_cell": {"a": 2.73, "b": 2.73, "gamma": 90.0}}}, "ground_state": {"method": "r²SCAN", "program": "dft", "energy_above_hull_meV_per_atom": 27, "magnetic_order": "ferromagnetic"}, "notes_on_the_results": {"notes": ["Another cut of this face gives 1.73 J/m², as the mean of its two sides.", "The remaining notes are on the crystal's structure and ground state.", "Another structure of this formula, one from our own calculations in space group I4/mmm too but with its atoms arranged differently, lies 25 meV per atom below the crystal."]}, "run_times": {"this_property": ["The learned potential PET-OMat, first guess at the structure, which DFT may not use (7 atoms): 7 s on 4 vCPUs (AMD EPYC).", "The learned potential PET-OMat, screening and relaxations of candidate slabs, 3 runs (at most 96 atoms): from 24 s (1 face) to 93 s (14 faces) on 16 vCPUs, summing to 2.8 min.", "r²SCAN relaxation in a fixed cell, 5 runs (spin-polarised, cell with vacuum): from 13 s (7 atoms, 196 k-points, 3 steps) to 8.7 min (56 atoms, 28 k-points, 7 steps) on 16 vCPUs (AMD EPYC), summing to 17 min.", "r²SCAN single point, 7 runs (spin-polarised): from 59 s (7 atoms, 2,400 k-points) to 6.8 min (56 atoms, 60 k-points, cell with vacuum) on 16 vCPUs (AMD EPYC), summing to 22 min.", "r²SCAN single point, 2 runs (7 atoms, 400 k-points, spin-polarised, cell with vacuum): 29 s each on 4 vCPUs (AMD EPYC).", "Together these used 11 vCPU-hours.", "These runs were for 5 cuts of its faces together."]}}